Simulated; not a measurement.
{"formula": "C8H12Cl4N4S2Zn", "space_group": "P-1", "property": "Bader charges", "method": {"name": "r²SCAN+rVV10, with Bader's analysis of the density", "program": "our DFT code", "known_error": "In our tests on over 100 crystals, our DFT code's and VASP's mean charges of an element differed by 0.01 e in the median, and by about 0.3 e at most, in perchlorates, where our DFT code's match a calculation with all the electrons."}, "notes": ["Sites are numbered by element in the order of the structure's list, and are given only where an element's atoms differ by 0.05 e or more.", "A Bader charge is not an oxidation state: in a salt it's usually smaller, and in an alloy it also counts how the atoms share the space.", "Our own script averages the atoms' charges, and gives any maximum of the density on a bond between two like atoms of a non-metal or metalloid to those atoms.", "The remaining notes are on the crystal's structure and ground state.", "In a crystal of molecules, the gap in r²SCAN+rVV10 was typically 35 to 45% narrower than by G₀W₀ in our tests."], "structure": {"cell": {"a": 8.863, "b": 9.463, "c": 11.675, "alpha": 66.02, "beta": 89.13, "gamma": 61.8}, "sites": [["Zn", "2i", 0.2229, 0.1308, 0.2425], ["C", "2i", 0.1179, 0.2724, 0.7925], ["C", "2i", 0.1287, 0.6427, 0.3666], ["C", "2i", 0.1777, 0.6094, 0.2659], ["C", "2i", 0.2381, 0.6237, 0.4726], ["C", "2i", 0.3374, 0.788, 0.0473], ["C", "2i", 0.3556, 0.5267, 0.2467], ["C", "2i", 0.3664, 0.7175, 0.6961], ["C", "2i", 0.4228, 0.6006, 0.1511], ["N", "2i", 0.0372, 0.6605, 0.176], ["N", "2i", 0.2303, 0.8809, 0.6293], ["N", "2i", 0.27, 0.2159, 0.8614], ["N", "2i", 0.4764, 0.3483, 0.3329], ["H", "2i", 0.0552, 0.6332, 0.0992], ["H", "2i", 0.1232, 0.9177, 0.6685], ["H", "2i", 0.1781, 0.7488, 0.481], ["H", "2i", 0.1985, 0.8601, 0.0468], ["H", "2i", 0.2539, 0.5167, 0.5652], ["H", "2i", 0.2362, 0.9785, 0.5515], ["H", "2i", 0.2733, 0.2461, 0.936], ["H", "2i", 0.3516, 0.7925, 0.9531], ["H", "2i", 0.376, 0.1788, 0.8214], ["H", "2i", 0.3665, 0.5957, 0.4515], ["H", "2i", 0.3946, 0.8609, 0.0622], ["H", "2i", 0.4465, 0.2749, 0.4113], ["S", "2i", 0.0967, 0.2678, 0.6479], ["S", "2i", 0.3598, 0.5579, 0.8338], ["Cl", "2i", 0.0221, 0.0924, 0.1643], ["Cl", "2i", 0.1202, 0.2472, 0.3807], ["Cl", "2i", 0.2698, 0.3323, 0.0823], ["Cl", "2i", 0.4816, 0.8661, 0.345]], "relaxed_in": "r²SCAN+rVV10", "starting_structure": "a measured one from the Crystallography Open Database"}, "values": {"mean_charges_e": {"Zn": 1.16, "C": 0.35, "N": -1.31, "H": 0.28, "S": 0.4, "Cl": -0.69}, "charges_of_unlike_sites_e": {"C1": 1.05, "C2": -0.13, "C3": 0.46, "C4": 0.01, "C5": 0.02, "C6": 0.44, "C7": 1.06, "C8": -0.14, "H1": 0.51, "H2": 0.49, "H3": 0.05, "H4": 0.08, "H5": 0.06, "H6": 0.5, "H7": 0.5, "H8": 0.06, "H9": 0.48, "H10": 0.05, "H11": 0.03, "H12": 0.51}, "mean_basin_volumes_Å3": {"Zn": 12.5, "C": 8.8, "N": 15.4, "H": 4.8, "S": 23.2, "Cl": 33.5}}, "ground_state": {"method": "r²SCAN+rVV10", "program": "our DFT code", "energy_above_hull_meV_per_atom": 169, "magnetic_order": "none"}, "run_times": {"this_property": ["Our DFT code, r²SCAN+rVV10 single point with Bader charges (62 atoms, 60 k-points): 48 s on 16 vCPUs (AMD EPYC)."]}}